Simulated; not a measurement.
{"formula": "NpMo6Se8", "space_group": "R-3", "property": "electric field gradients and quadrupole couplings", "method": {"name": "r²SCAN", "program": "dft", "known_error": "In our tests on 74 crystals, none a known magnet or with a U, 83 quadrupole couplings lay typically 10% from the measured ones, but small ones can be far off, and in four salts with nearly degenerate d orbitals Fe's Mössbauer splittings were mostly 1.6 to 3 times too large."}, "notes": ["The gradients are for atoms at rest. Vzz is the tensor's principal value of largest size. A coupling is the size of eQVzz/h, for the isotope's tabulated quadrupole moment Q (Stone, IAEA, INDC(NDS)-0833, 2021). A site's number counts its element's sites in the structure's order.", "Spin–orbit coupling is left out, which can move the gradients at and beside Np. In our tests it moved some heavy elements' by next to nothing, and Bi's in Bi₂Se₃ by over half.", "The remaining notes are on the crystal's structure and ground state.", "A partly filled 5f shell has several states in r²SCAN, and a calculation can end in one that is up to 0.1 eV per atom above the lowest, with another gap and another ranking of the magnetic orders. In our tests, r²SCAN's volumes for metals with moments on uranium, plutonium or americium ran from 6% too small to 15% too large.", "The ground state's moments on neptunium are the spins alone, without the orbital moments that spin–orbit coupling brings. The real moments on neptunium, and their order, may be quite different, and in many such metals they vanish.", "r²SCAN can give a metal moments that are too large, or that the real one lacks, and can choose the wrong order."], "caution": "Some of these results are doubtful; see the notes after them.", "values": {"sites": {"Np": {"Vzz_1e21_V_per_m2": null}, "Mo": {"Vzz_1e21_V_per_m2": -3.51, "asymmetry": 0.71, "isotope": "95Mo", "quadrupole_coupling_size_MHz": 1.87, "highest_NQR_line_MHz": 0.518}, "Se1": {"Vzz_1e21_V_per_m2": 3.57, "asymmetry": 0.09}, "Se2": {"Vzz_1e21_V_per_m2": -8.92, "asymmetry": 0.37}}}, "structure": {"cell": {"a": 9.524, "c": 11.966}, "sites": [["Np", "3a", 0, 0, 0], ["Mo", "18f", 0.016, 0.1686, 0.4075], ["Se", "6c", 0, 0, 0.2406], ["Se", "18f", 0.0036, 0.6283, 0.7493]], "relaxed_in": "r²SCAN", "starting_structure": "a calculated one from the Materials Project"}, "ground_state": {"method": "r²SCAN", "program": "dft", "energy_above_hull_meV_per_atom": 0, "magnetic_order": "antiferromagnetic", "kind_of_order_is_decided_in_this_method": false}, "notes_on_the_results": {"notes": ["In 10²¹ V/m², Vzz comes out as −27.2 (asymmetry 0.16) at Np. That isn't given as a value, since the f shell may be partly filled, and this calculation can't be relied on for which of its orbitals are filled.", "By Löwdin's projections, Mo's d orbitals hold 5.24 electrons, and dxy + dx²−y² − (dxz + dyz)/2 − dz² is −0.04, with z along the axis of Vzz. These counts move charge from anions to cations, so they compare only between sites with like neighbours, and to about 0.03 electron. A positive imbalance makes Vzz more positive, but uneven p orbitals, which aren't counted, often outweigh it.", "At Se1 and Se2, a coarser mesh of k-points may change the gradient by up to a quarter, or by 0.04 × 10²¹ V/m² where it is small.", "The gradients are those of the magnetic state, whose order, uneven filling of the orbitals or slight distortion can give a site a gradient or an asymmetry that the structure's symmetry forbids. Where it makes a site's atoms differ, the largest is given. Vzz runs from −3.51 to −3.38 at Mo. An NQR line leaves out the hyperfine field of that order, which would split it.", "The remaining notes are on the crystal's structure and ground state.", "The magnetic order is undecided, since the states that were compared may fill their orbitals differently.", "The ground state's Fermi level lies about 0.2 eV below a gap of about 0.9 eV, with 2 holes between them for every 30 atoms. DFT can miss strong correlation in the 5f bands of neptunium, so the real states at the Fermi level may be quite different."]}, "run_times": {"this_property": ["r²SCAN single point with electric field gradients (30 atoms, 160 k-points, spin-polarised): 31 min on 32 vCPUs (Intel Xeon).", "r²SCAN single point with electric field gradients (30 atoms, 96 k-points, spin-polarised): 7.5 min on 16 vCPUs (AMD EPYC).", "r²SCAN single point, with its SCF unconverged (30 atoms, 144 k-points, spin-polarised): 13 min on 16 vCPUs (AMD EPYC).", "r²SCAN single point (30 atoms, 144 k-points, spin-polarised): 27 min on 32 vCPUs (AMD EPYC).", "Together these used 36 vCPU-hours."]}}